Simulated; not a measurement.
{"material": "Nb₃Ga on CdSe(000-1)", "family": "metallic compounds on III–V and II–VI semiconductors", "design": {"semiconductor": "CdSe", "face": "(000-1)", "contact": "Nb3Ga"}, "name": "Nb₃Ga on CdSe(000-1)", "semiconductor": "CdSe", "semiconductor_face": "(000-1)", "contact": "Nb3Ga", "contact_structure": "relaxed from COD 1522559", "contact_space_group": "Pm-3n", "spin": "none, so any magnetic order is left out", "terminating_element": null, "segregated_element": null, "method": "Periodic cells of alternating semiconductor and contact, each with two interfaces and its own orientation of the contact, which takes the strain. The learned potential PET-MAD chose each cell's endings and arrangement. Our DFT code then relaxed all but the semiconductor's middle in r²SCAN (PAW, 480 eV). A barrier joins r²SCAN's Fermi level to the bulk's HSE06 band edges through the electrostatic potential in that middle, with spin–orbit coupling in the valence edge. It is the named face's, and the interface energy is the mean of that face's and the opposite one's. The interface energy is against the bulk semiconductor and the strained contact, whose strain energy is the learned potential's, at the chemical potentials given, which are in the middle of any range that is left free, and against the pure element for any added atoms. That with no reservoir has each cell at the potentials that favour it least, of those that the two crystals allow. A relaxation has settled once its forces are under 0.12 eV/Å and the next step promises under 0.03 eV, or once they are under 0.35 eV/Å and two steps have gained under 0.03 eV.", "check_against_measurements": {"summary": "This method failed its comparison with measurements on such contacts. Against 47 published barriers of cleanly laid contacts on III–V crystals, nearly all pure metals and two on an antimony-covered face, it was 0.30 eV off (root mean square), and 0.19 eV too low on average. The difference between two contacts on one crystal was 0.22 eV off, which is worse than the 0.17 eV of predicting none, though the difference between two semiconductors under one metal did beat that. These compounds, the ordered alloys and interface energies are unchecked. So these values are this method's, and aren't known to be a real contact's.", "properties": {}}, "notes": ["on this polar face the barrier is rough, as the potential's slope in the semiconductor's middle is followed in a straight line to the face", "every interface is clean and at 0 K; the search lets the outer 3 to 4 Å of each crystal mix, which for a reactive metal can take up most or all of the contact, as that may be only 11 Å thick", "the search is short and can miss the lowest arrangement, and the barriers have no image lowering or band bending", "the k-mesh is shifted to leave out the zone's centre, so states at a band's very edge aren't sampled; a negative barrier means that the Fermi level lies in the band, and its size is rough", "VASP supplied the band edges' small steps from the k-mesh to the true extrema, and the spin–orbit shift", "the search could add or remove outer atoms, so the element that meets the contact needn't be the one that usually ends this face", "the comparison with measurements above has no II–VI crystal; in a separate one, electron barriers on ZnS, ZnTe and CdTe were nearly 0.4 eV too low"], "caution": "Some of these results are doubtful; see the notes after them.", "electron_barrier_eV": 0.36, "hole_barrier_eV": 1.06, "hse06_band_gap_eV": 1.41, "interface_energy_J_per_m2": 0.13, "interface_energy_with_no_reservoir_J_per_m2": 0.75, "values_are": "means over the cells", "cells_without_a_result": 0, "barrier_standard_error_eV": 0.21, "barrier_standard_error_is": "from these cells' scatter", "chemical_potentials_against_the_elements_eV": {"Cd": -0.76, "Se": -0.76, "Nb": -0.16, "Ga": -0.47}, "cells": [{"contact_face": "(111)", "contact_strains_percent": [3.1, 3.1], "area_angstrom2": 49.1, "formula": "Cd20Ga9Nb30Se25", "electron_barrier_eV": 0.57, "hole_barrier_eV": 0.84, "interface_energy_J_per_m2": -0.05, "rough_electron_barrier_at_the_opposite_face_eV": -0.45, "depth_of_the_deepest_atom_whose_bonding_differs_from_the_bulks_angstrom": 3.5, "k_mesh": [4, 4, 1], "largest_force_eV_per_angstrom": 0.07, "relaxation_settled": true, "thickest_mixed_layer_angstrom": 0.0, "contact_atoms": 39, "contact_atoms_over_3.6_angstrom_from_the_semiconductors": 25, "structure_from_the_learned_potential": {"lattice_angstrom": [[6.519, 3.764, 0.0], [-6.519, 3.764, 0.0], [-1.745, -1.631, 40.059]], "species": ["Nb", "Nb", "Nb", "Ga", "Nb", "Nb", "Nb", "Ga", "Nb", "Nb", "Nb", "Se", "Se", "Se", "Se", "Cd", "Cd", "Cd", "Se", "Se", "Se", "Cd", "Cd", "Cd", "Se", "Se", "Se", "Cd", "Cd", "Cd", "Se", "Se", "Se", "Cd", "Cd", "Cd", "Se", "Se", "Se", "Cd", "Cd", "Cd", "Se", "Se", "Se", "Cd", "Cd", "Cd", "Se", "Se", "Se", "Cd", "Cd", "Se", "Se", "Se", "Nb", "Nb", "Nb", "Ga", "Nb", "Nb", "Nb", "Ga", "Nb", "Nb", "Nb", "Ga", "Nb", "Nb", "Nb", "Ga", "Nb", "Nb", "Nb", "Ga", "Nb", "Nb", "Nb", "Ga", "Nb", "Nb", "Nb", "Ga"], "cartesian_positions_angstrom": [[-1.765, 1.541, -16.025], [1.711, 1.5, -16.016], [0.015, 4.528, -16.021], [2.163, 6.287, -15.258], [-0.503, 7.173, -14.613], [-2.262, 4.389, -14.608], [2.733, 3.544, -14.607], [-0.015, 2.525, -14.301], [-2.62, 1.704, -13.094], [-4.507, 4.444, -13.092], [0.582, 5.202, -13.094], [-1.685, 4.159, -12.072], [5.942, 4.041, -12.079], [2.219, 3.159, -12.075], [2.164, 6.288, -11.317], [2.196, 3.801, -9.28], [0.018, 7.499, -9.286], [-2.208, 3.773, -9.278], [2.159, 1.286, -8.446], [-2.141, 1.26, -8.448], [-0.014, 5.0, -8.446], [2.173, 1.255, -5.757], [-2.173, 1.255, -5.757], [0.0, 5.018, -5.757], [-2.173, 3.764, -4.877], [0.0, 0.0, -4.877], [2.173, 3.764, -4.877], [-2.173, 3.764, -2.212], [0.0, 0.0, -2.212], [2.173, 3.764, -2.212], [2.173, 1.255, -1.332], [-2.173, 1.255, -1.332], [0.0, 5.018, -1.332], [2.173, 1.255, 1.332], [-2.173, 1.255, 1.332], [0.0, 5.018, 1.332], [-2.173, 3.764, 2.212], [0.0, 0.0, 2.212], [2.173, 3.764, 2.212], [-2.173, 3.764, 4.877], [0.0, 0.0, 4.877], [2.173, 3.764, 4.877], [2.173, 1.255, 5.757], [-2.173, 1.255, 5.757], [0.0, 5.018, 5.757], [2.194, 1.381, 8.4], [-2.224, 1.203, 8.384], [0.175, 5.014, 8.45], [2.248, 3.774, 9.459], [-2.171, 3.756, 9.205], [0.024, 0.046, 9.351], [-3.366, 3.036, 11.387], [-6.142, 3.687, 11.944], [0.216, 4.49, 12.084], [2.985, 2.331, 12.822], [-1.774, 1.368, 13.347], [1.822, 5.74, 13.845], [0.62, 2.778, 13.939], [-1.344, 5.272, 13.969], [-3.983, 4.566, 14.837], [-0.186, 7.386, 15.121], [3.108, 3.762, 15.148], [-1.715, 2.895, 15.396], [0.431, 4.645, 16.051], [0.881, 1.851, 16.72], [-2.265, 5.658, 16.753], [-3.977, 2.657, 16.753], [4.764, 4.636, 17.44], [-1.252, 3.666, 18.222], [0.388, 6.585, 18.179], [2.102, 3.708, 18.191], [-3.94, 4.657, 18.903], [-1.752, 6.507, 19.638], [-0.104, 1.846, 19.642], [3.098, 5.608, 19.64], [0.425, 4.659, 20.372], [-5.588, 3.683, 21.099], [2.571, 2.807, 21.101], [-2.257, 3.714, 21.096], [4.76, 4.657, 21.844], [0.438, 2.733, 22.553], [2.067, 5.638, 22.556], [-1.255, 5.597, 22.556], [-3.928, 4.653, 23.298]]}, "structure_relaxed_in_r2scan": {"lattice_angstrom": [[6.519, 3.764, 0.0], [-6.519, 3.764, 0.0], [-1.714, -1.618, 39.975]], "species": ["Nb", "Nb", "Nb", "Ga", "Nb", "Nb", "Nb", "Ga", "Nb", "Nb", "Nb", "Se", "Se", "Se", "Se", "Cd", "Cd", "Cd", "Se", "Se", "Se", "Cd", "Cd", "Cd", "Se", "Se", "Se", "Cd", "Cd", "Cd", "Se", "Se", "Se", "Cd", "Cd", "Cd", "Se", "Se", "Se", "Cd", "Cd", "Cd", "Se", "Se", "Se", "Cd", "Cd", "Cd", "Se", "Se", "Se", "Cd", "Cd", "Se", "Se", "Se", "Nb", "Nb", "Nb", "Ga", "Nb", "Nb", "Nb", "Ga", "Nb", "Nb", "Nb", "Ga", "Nb", "Nb", "Nb", "Ga", "Nb", "Nb", "Nb", "Ga", "Nb", "Nb", "Nb", "Ga", "Nb", "Nb", "Nb", "Ga"], "cartesian_positions_angstrom": [[-1.742, 1.532, -16.011], [1.737, 1.494, -15.996], [-0.014, 4.534, -16.018], [2.16, 6.288, -15.236], [-0.51, 7.177, -14.596], [-2.25, 4.409, -14.621], [2.758, 3.528, -14.657], [0.002, 2.538, -14.235], [-2.639, 1.698, -13.052], [-4.526, 4.438, -13.079], [0.587, 5.222, -13.058], [-1.678, 4.11, -12.083], [5.949, 4.014, -12.046], [2.251, 3.215, -12.082], [2.167, 6.316, -11.265], [2.205, 3.808, -9.316], [0.014, 7.477, -9.295], [-2.234, 3.776, -9.31], [2.145, 1.3, -8.431], [-2.137, 1.263, -8.431], [-0.024, 4.978, -8.433], [2.173, 1.255, -5.757], [-2.173, 1.255, -5.757], [0.0, 5.018, -5.757], [-2.173, 3.764, -4.877], [0.0, 0.0, -4.877], [2.173, 3.764, -4.877], [-2.173, 3.764, -2.212], [0.0, 0.0, -2.212], [2.173, 3.764, -2.212], [2.173, 1.255, -1.332], [-2.173, 1.255, -1.332], [0.0, 5.018, -1.332], [2.173, 1.255, 1.332], [-2.173, 1.255, 1.332], [0.0, 5.018, 1.332], [-2.173, 3.764, 2.212], [0.0, 0.0, 2.212], [2.173, 3.764, 2.212], [-2.173, 3.764, 4.877], [0.0, 0.0, 4.877], [2.173, 3.764, 4.877], [2.173, 1.255, 5.757], [-2.173, 1.255, 5.757], [0.0, 5.018, 5.757], [2.199, 1.368, 8.418], [-2.208, 1.218, 8.399], [0.163, 5.021, 8.471], [2.254, 3.776, 9.428], [-2.161, 3.757, 9.232], [0.025, 0.05, 9.364], [-3.318, 3.089, 11.487], [-6.121, 3.672, 11.986], [0.203, 4.48, 12.102], [2.961, 2.277, 12.799], [-1.769, 1.256, 13.406], [1.824, 5.727, 13.904], [0.632, 2.809, 13.986], [-1.379, 5.249, 13.979], [-4.016, 4.531, 14.85], [-0.185, 7.35, 15.176], [3.059, 3.698, 15.164], [-1.727, 2.863, 15.403], [0.389, 4.642, 16.094], [0.834, 1.833, 16.722], [-2.307, 5.667, 16.763], [-3.983, 2.653, 16.771], [4.738, 4.637, 17.469], [-1.328, 3.672, 18.209], [0.397, 6.584, 18.179], [2.066, 3.663, 18.204], [-3.962, 4.66, 18.912], [-1.784, 6.528, 19.63], [-0.117, 1.883, 19.614], [3.069, 5.659, 19.606], [0.429, 4.684, 20.341], [-5.605, 3.725, 21.062], [2.618, 2.843, 21.056], [-2.241, 3.704, 21.072], [4.779, 4.678, 21.807], [0.45, 2.742, 22.481], [2.135, 5.649, 22.491], [-1.215, 5.653, 22.47], [-3.889, 4.678, 23.204]]}}, {"contact_face": "(100)", "contact_strains_percent": [3.1, -0.8], "area_angstrom2": 81.8, "formula": "Cd34Ga18Nb55Se41", "electron_barrier_eV": 0.15, "hole_barrier_eV": 1.27, "interface_energy_J_per_m2": 0.3, "rough_electron_barrier_at_the_opposite_face_eV": -0.48, "k_mesh": [4, 4, 1], "largest_force_eV_per_angstrom": 0.08, "relaxation_settled": true, "thickest_mixed_layer_angstrom": 0.0, "contact_atoms": 73, "contact_atoms_over_3.6_angstrom_from_the_semiconductors": 48, "structure_from_the_learned_potential": {"lattice_angstrom": [[6.519, 3.764, 0.0], [-8.692, 7.528, 0.0], [5.528, -2.163, 41.503]], "species": ["Nb", "Nb", "Nb", "Ga", "Nb", "Ga", "Ga", "Nb", "Nb", "Nb", "Nb", "Nb", "Nb", "Nb", "Nb", "Se", "Nb", "Se", "Se", "Se", "Se", "Se", "Cd", "Cd", "Cd", "Cd", "Cd", "Se", "Se", "Se", "Se", "Se", "Cd", "Cd", "Cd", "Cd", "Cd", "Se", "Se", "Se", "Se", "Se", "Cd", "Cd", "Cd", "Cd", "Cd", "Se", "Se", "Se", "Se", "Se", "Cd", "Cd", "Cd", "Cd", "Cd", "Se", "Se", "Se", "Se", "Se", "Cd", "Cd", "Cd", "Cd", "Cd", "Se", "Se", "Se", "Se", "Se", "Cd", "Cd", "Cd", "Cd", "Cd", "Se", "Se", "Se", "Se", "Se", "Cd", "Cd", "Cd", "Cd", "Se", "Se", "Se", "Se", "Se", "Nb", "Nb", "Nb", "Nb", "Nb", "Nb", "Ga", "Ga", "Ga", "Nb", "Nb", "Nb", "Nb", "Nb", "Nb", "Ga", "Nb", "Ga", "Nb", "Nb", "Ga", "Nb", "Nb", "Nb", "Ga", "Ga", "Ga", "Nb", "Nb", "Nb", "Nb", "Nb", "Nb", "Nb", "Nb", "Nb", "Ga", "Ga", "Ga", "Nb", "Nb", "Nb", "Nb", "Nb", "Nb", "Nb", "Nb", "Nb", "Ga", "Ga", "Ga", "Nb", "Nb", "Nb", "Nb", "Nb", "Nb"], "cartesian_positions_angstrom": [[-5.892, 7.423, -15.503], [4.316, 4.934, -15.492], [-0.767, 6.171, -15.478], [3.664, 2.383, -14.567], [2.134, 6.798, -14.526], [-0.056, 8.675, -14.528], [-1.5, 3.672, -14.498], [-2.258, 10.534, -14.502], [-3.705, 5.605, -14.522], [-2.905, 8.076, -14.51], [1.425, 4.27, -14.368], [0.724, 1.74, -14.327], [4.117, 5.022, -12.902], [-5.97, 7.356, -12.888], [-0.896, 6.224, -12.855], [2.615, 2.593, -12.229], [-3.994, 4.409, -12.192], [-0.009, 0.244, -12.099], [-3.393, 7.049, -12.076], [1.643, 5.706, -12.036], [-1.543, 3.682, -11.676], [-0.018, 8.643, -11.666], [2.151, 3.715, -9.571], [-2.185, 11.322, -9.331], [-0.025, 7.572, -9.176], [-4.349, 7.536, -9.258], [-2.106, 3.741, -9.064], [2.162, 1.261, -8.496], [-4.304, 5.039, -8.427], [-2.224, 8.835, -8.439], [4.289, 4.942, -8.476], [0.105, 5.047, -8.441], [2.173, 1.255, -5.757], [-4.346, 5.018, -5.757], [-2.173, 8.782, -5.757], [4.346, 5.018, -5.757], [0.0, 5.018, -5.757], [-4.346, 7.528, -4.877], [-2.173, 3.764, -4.877], [0.0, 7.528, -4.877], [0.0, 0.0, -4.877], [2.173, 3.764, -4.877], [-4.346, 7.528, -2.212], [-2.173, 3.764, -2.212], [0.0, 7.528, -2.212], [0.0, 0.0, -2.212], [2.173, 3.764, -2.212], [2.173, 1.255, -1.332], [-4.346, 5.018, -1.332], [-2.173, 8.782, -1.332], [4.346, 5.018, -1.332], [0.0, 5.018, -1.332], [2.173, 1.255, 1.332], [-4.346, 5.018, 1.332], [-2.173, 8.782, 1.332], [4.346, 5.018, 1.332], [0.0, 5.018, 1.332], [-4.346, 7.528, 2.212], [-2.173, 3.764, 2.212], [0.0, 7.528, 2.212], [0.0, 0.0, 2.212], [2.173, 3.764, 2.212], [-4.346, 7.528, 4.877], [-2.173, 3.764, 4.877], [0.0, 7.528, 4.877], [0.0, 0.0, 4.877], [2.173, 3.764, 4.877], [2.173, 1.255, 5.757], [-4.346, 5.018, 5.757], [-2.173, 8.782, 5.757], [4.346, 5.018, 5.757], [0.0, 5.018, 5.757], [2.096, 1.278, 8.35], [-4.231, 4.906, 8.416], [-2.166, 8.793, 8.442], [4.354, 5.133, 8.44], [-0.145, 4.887, 8.379], [-4.405, 7.53, 9.158], [-2.184, 3.745, 9.523], [0.018, 7.446, 9.218], [2.146, 3.767, 9.264], [-8.68, 7.545, 9.415], [-4.953, 8.11, 11.631], [0.16, 6.749, 11.704], [1.972, 3.351, 11.829], [0.763, 0.615, 11.892], [2.751, 6.098, 12.314], [-2.472, 7.156, 12.431], [-0.695, 4.203, 12.748], [-5.81, 5.589, 12.809], [4.787, 3.222, 12.878], [2.761, 1.77, 14.243], [-2.312, 3.021, 14.368], [1.669, 7.465, 14.377], [0.292, 2.472, 14.381], [-3.41, 8.702, 14.386], [-0.889, 8.047, 14.414], [2.246, 4.652, 14.437], [-2.85, 5.874, 14.496], [-7.915, 7.181, 14.531], [-0.289, 5.245, 15.391], [-5.402, 6.519, 15.409], [4.751, 4.027, 15.43], [2.61, 5.911, 16.815], [1.837, 3.356, 16.821], [-1.805, 9.64, 16.845], [-4.672, 9.023, 16.837], [-2.466, 7.161, 16.853], [-1.033, 2.738, 16.846], [-3.242, 4.604, 16.852], [1.176, 0.894, 16.87], [0.405, 7.765, 16.861], [4.752, 3.999, 18.115], [-5.384, 6.509, 18.101], [-0.319, 5.247, 18.082], [-7.917, 7.14, 19.408], [-2.846, 5.89, 19.403], [2.215, 4.638, 19.382], [-3.381, 8.727, 19.402], [1.686, 7.479, 19.389], [0.248, 2.459, 19.381], [-0.868, 8.068, 19.4], [-2.314, 3.053, 19.383], [2.76, 1.794, 19.389], [4.75, 4.005, 20.656], [-5.387, 6.517, 20.665], [-0.315, 5.264, 20.647], [-4.65, 9.02, 21.972], [0.398, 7.774, 21.964], [-1.035, 2.757, 21.94], [-1.792, 9.658, 21.983], [-3.243, 4.645, 21.968], [1.837, 3.381, 21.959], [1.172, 0.865, 21.976], [-2.462, 7.138, 21.986], [2.605, 5.898, 21.949], [4.77, 4.012, 23.266], [-5.392, 6.507, 23.284], [-0.318, 5.268, 23.266], [-7.922, 7.124, 24.516], [-2.842, 5.898, 24.536], [2.236, 4.651, 24.461], [-3.355, 8.715, 24.577], [1.691, 7.462, 24.483], [0.239, 2.448, 24.493], [-0.883, 8.071, 24.579], [-2.324, 3.055, 24.488], [2.771, 1.801, 24.523]]}, "structure_relaxed_in_r2scan": {"lattice_angstrom": [[6.519, 3.764, 0.0], [-8.692, 7.528, 0.0], [5.517, -2.159, 41.468]], "species": ["Nb", "Nb", "Nb", "Ga", "Nb", "Ga", "Ga", "Nb", "Nb", "Nb", "Nb", "Nb", "Nb", "Nb", "Nb", "Se", "Nb", "Se", "Se", "Se", "Se", "Se", "Cd", "Cd", "Cd", "Cd", "Cd", "Se", "Se", "Se", "Se", "Se", "Cd", "Cd", "Cd", "Cd", "Cd", "Se", "Se", "Se", "Se", "Se", "Cd", "Cd", "Cd", "Cd", "Cd", "Se", "Se", "Se", "Se", "Se", "Cd", "Cd", "Cd", "Cd", "Cd", "Se", "Se", "Se", "Se", "Se", "Cd", "Cd", "Cd", "Cd", "Cd", "Se", "Se", "Se", "Se", "Se", "Cd", "Cd", "Cd", "Cd", "Cd", "Se", "Se", "Se", "Se", "Se", "Cd", "Cd", "Cd", "Cd", "Se", "Se", "Se", "Se", "Se", "Nb", "Nb", "Nb", "Nb", "Nb", "Nb", "Ga", "Ga", "Ga", "Nb", "Nb", "Nb", "Nb", "Nb", "Nb", "Ga", "Nb", "Ga", "Nb", "Nb", "Ga", "Nb", "Nb", "Nb", "Ga", "Ga", "Ga", "Nb", "Nb", "Nb", "Nb", "Nb", "Nb", "Nb", "Nb", "Nb", "Ga", "Ga", "Ga", "Nb", "Nb", "Nb", "Nb", "Nb", "Nb", "Nb", "Nb", "Nb", "Ga", "Ga", "Ga", "Nb", "Nb", "Nb", "Nb", "Nb", "Nb"], "cartesian_positions_angstrom": [[-5.866, 7.403, -15.458], [4.367, 4.923, -15.463], [-0.747, 6.135, -15.445], [3.701, 2.391, -14.513], [2.175, 6.745, -14.485], [-0.028, 8.652, -14.483], [-1.496, 3.668, -14.45], [-2.242, 10.505, -14.485], [-3.673, 5.618, -14.491], [-2.901, 8.072, -14.464], [1.438, 4.237, -14.356], [0.774, 1.724, -14.323], [4.124, 5.09, -12.86], [-5.91, 7.341, -12.832], [-0.893, 6.19, -12.856], [2.506, 2.513, -12.24], [-3.944, 4.368, -12.228], [-0.069, 0.188, -12.076], [-3.345, 7.025, -12.008], [1.624, 5.657, -11.988], [-1.499, 3.667, -11.628], [0.038, 8.67, -11.636], [2.127, 3.771, -9.61], [-2.179, 11.317, -9.318], [-0.037, 7.594, -9.149], [-4.431, 7.56, -9.413], [-2.154, 3.749, -9.044], [2.142, 1.312, -8.476], [-4.325, 5.087, -8.397], [-2.275, 8.82, -8.429], [4.279, 4.943, -8.45], [0.074, 5.064, -8.412], [2.173, 1.255, -5.757], [-4.346, 5.018, -5.757], [-2.173, 8.782, -5.757], [4.346, 5.018, -5.757], [0.0, 5.018, -5.757], [-4.346, 7.528, -4.877], [-2.173, 3.764, -4.877], [0.0, 7.528, -4.877], [0.0, 0.0, -4.877], [2.173, 3.764, -4.877], [-4.346, 7.528, -2.212], [-2.173, 3.764, -2.212], [0.0, 7.528, -2.212], [0.0, 0.0, -2.212], [2.173, 3.764, -2.212], [2.173, 1.255, -1.332], [-4.346, 5.018, -1.332], [-2.173, 8.782, -1.332], [4.346, 5.018, -1.332], [0.0, 5.018, -1.332], [2.173, 1.255, 1.332], [-4.346, 5.018, 1.332], [-2.173, 8.782, 1.332], [4.346, 5.018, 1.332], [0.0, 5.018, 1.332], [-4.346, 7.528, 2.212], [-2.173, 3.764, 2.212], [0.0, 7.528, 2.212], [0.0, 0.0, 2.212], [2.173, 3.764, 2.212], [-4.346, 7.528, 4.877], [-2.173, 3.764, 4.877], [0.0, 7.528, 4.877], [0.0, 0.0, 4.877], [2.173, 3.764, 4.877], [2.173, 1.255, 5.757], [-4.346, 5.018, 5.757], [-2.173, 8.782, 5.757], [4.346, 5.018, 5.757], [0.0, 5.018, 5.757], [2.082, 1.251, 8.357], [-4.229, 4.928, 8.438], [-2.176, 8.796, 8.463], [4.351, 5.14, 8.461], [-0.125, 4.92, 8.39], [-4.416, 7.537, 9.171], [-2.163, 3.766, 9.499], [0.024, 7.473, 9.202], [2.152, 3.754, 9.219], [-8.695, 7.538, 9.428], [-4.936, 8.087, 11.687], [0.194, 6.81, 11.724], [1.922, 3.312, 11.791], [0.78, 0.558, 11.929], [2.752, 6.116, 12.294], [-2.432, 7.221, 12.392], [-0.658, 4.279, 12.834], [-5.751, 5.605, 12.892], [4.692, 3.258, 12.919], [2.757, 1.799, 14.229], [-2.327, 3.016, 14.367], [1.678, 7.404, 14.408], [0.281, 2.428, 14.374], [-3.407, 8.679, 14.375], [-0.906, 8.061, 14.453], [2.209, 4.616, 14.454], [-2.868, 5.846, 14.482], [-7.924, 7.172, 14.585], [-0.302, 5.299, 15.396], [-5.393, 6.53, 15.438], [4.758, 4.04, 15.459], [2.641, 5.885, 16.846], [1.811, 3.377, 16.838], [-1.839, 9.668, 16.923], [-4.669, 9.04, 16.85], [-2.459, 7.138, 16.841], [-1.022, 2.767, 16.864], [-3.271, 4.606, 16.888], [1.207, 0.867, 16.94], [0.412, 7.79, 16.903], [4.79, 4.032, 18.146], [-5.366, 6.527, 18.115], [-0.308, 5.277, 18.123], [-7.906, 7.146, 19.443], [-2.842, 5.901, 19.41], [2.22, 4.643, 19.378], [-3.367, 8.713, 19.456], [1.689, 7.445, 19.422], [0.272, 2.425, 19.418], [-0.882, 8.103, 19.423], [-2.323, 3.087, 19.398], [2.765, 1.822, 19.414], [4.735, 3.98, 20.72], [-5.372, 6.505, 20.728], [-0.319, 5.25, 20.701], [-4.649, 9.014, 21.996], [0.388, 7.776, 21.982], [-1.041, 2.745, 21.957], [-1.845, 9.668, 21.995], [-3.3, 4.622, 21.972], [1.793, 3.359, 21.941], [1.23, 0.864, 21.979], [-2.434, 7.128, 21.993], [2.642, 5.88, 21.934], [4.77, 4.027, 23.253], [-5.39, 6.517, 23.267], [-0.329, 5.244, 23.234], [-7.928, 7.123, 24.523], [-2.85, 5.879, 24.524], [2.219, 4.624, 24.464], [-3.368, 8.668, 24.557], [1.679, 7.409, 24.465], [0.221, 2.431, 24.502], [-0.863, 8.089, 24.602], [-2.306, 3.049, 24.513], [2.796, 1.8, 24.531]]}}], "notes_on_the_results": {"notes": ["in cells 1 and 2 the two interfaces together are rich in the semiconductor's anions, as the search could choose among a face's endings and add atoms; a real contact with fewer to draw on could have another barrier", "at electron barriers under 0.16 eV the Fermi level is inside r²SCAN's own conduction band, whose electrons may hold the barrier up", "a negative interface energy may mean that the two crystals gain by reacting, or may come from where a free chemical potential was put in its range. The barrier is that of the arrangements found, and another search could give a different one", "the search could add or remove atoms at the chemical potentials given, as if from a reservoir, and the interface energy includes what that gained; had the two crystals been their only source, with pure elements left over, the same cells would give 0.75 J/m², or less if those elements reacted in turn", "the calculated gap is 0.2 to 0.4 eV narrower than the measured one"]}, "run_times": ["structure search with the learned potential PET-MAD, 2 runs (84 to 148 atoms): 518 to 693 s each on 16 vCPUs (AMD EPYC, Intel Xeon).", "r²SCAN relaxation in our DFT code, 2 runs (84 to 148 atoms): 156 to 438 s each on 16 vCPUs (Intel Xeon).", "r²SCAN single point in our DFT code (84 atoms): 383 s on 16 vCPUs (Intel Xeon).", "r²SCAN single point in our DFT code (148 atoms): 277 s on 60 vCPUs (AMD EPYC)."]}